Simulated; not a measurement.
{"formula": "TaMnB2", "space_group": "Pnma", "property": "electric field gradients and quadrupole couplings", "method": {"name": "r²SCAN", "program": "dft", "known_error": "In our tests on 74 crystals, none a known magnet or with a U, 83 quadrupole couplings lay typically 10% from the measured ones, but small ones can be far off, and in four salts with nearly degenerate d orbitals Fe's Mössbauer splittings were mostly 1.6 to 3 times too large."}, "notes": ["The gradients are for atoms at rest. Vzz is the tensor's principal value of largest size. A coupling is the size of eQVzz/h, for the isotope's tabulated quadrupole moment Q (Stone, IAEA, INDC(NDS)-0833, 2021). A site's number counts its element's sites in the structure's order.", "Spin–orbit coupling is left out, which can move the gradients at and beside Ta. In our tests it moved some heavy elements' by next to nothing, and Bi's in Bi₂Se₃ by over half.", "The gradients are those of the magnetic state, whose order, uneven filling of the orbitals or slight distortion can give a site a gradient or an asymmetry that the structure's symmetry forbids. Where it makes a site's atoms differ, the largest is given. An NQR line leaves out the hyperfine field of that order, which would split it.", "The remaining notes are on the crystal's structure and ground state.", "r²SCAN can give a metal moments that are too large, or that the real one lacks, and can choose the wrong order."], "caution": "Some of these results are doubtful; see the notes after them.", "values": {"sites": {"Ta": {"Vzz_1e21_V_per_m2": 13.8, "asymmetry": 0.3, "isotope": "181Ta", "quadrupole_coupling_size_MHz": 1061, "highest_NQR_line_MHz": 225}, "Mn": {"Vzz_1e21_V_per_m2": -2.74, "asymmetry": 0.7, "isotope": "55Mn", "quadrupole_coupling_size_MHz": 21.9, "highest_NQR_line_MHz": 6.07}, "B1": {"Vzz_1e21_V_per_m2": -0.64, "asymmetry": 0.54, "Vzz_axis": "at 61° to its shortest bond (to B)", "isotope": "11B", "quadrupole_coupling_size_MHz": 0.628, "highest_NQR_line_MHz": 0.329}, "B2": {"Vzz_1e21_V_per_m2": 0.32, "asymmetry": 0.58, "Vzz_axis": "at 70° to its shortest bond (to B)", "isotope": "11B", "quadrupole_coupling_size_MHz": 0.316, "highest_NQR_line_MHz": 0.167}}}, "structure": {"cell": {"a": 6.149, "b": 3.063, "c": 8.288}, "sites": [["Ta", "4c", 0.1362, 0.25, 0.1311], ["Mn", "4c", 0.4899, 0.25, 0.8919], ["B", "4c", 0.1616, 0.25, 0.8282], ["B", "4c", 0.2447, 0.25, 0.4224]], "relaxed_in": "r²SCAN", "starting_structure": "a calculated one from the Alexandria database"}, "ground_state": {"method": "r²SCAN", "program": "dft", "energy_above_hull_meV_per_atom": 101, "magnetic_order": "antiferromagnetic"}, "notes_on_the_results": {"notes": ["By Löwdin's projections, B1's p orbital along the axis of Vzz holds 0.98 electrons, and the two across it 0.88 each on average; B2's p orbital along the axis of Vzz holds 0.92 electrons, and the two across it 0.91 each on average. These counts move charge from anions to cations, so they compare only between sites with like neighbours, and to about 0.03 electron. In our tests an imbalance of under 0.2 electron followed the gradient poorly.", "At Ta and Mn, a coarser mesh of k-points may change the gradient by up to a quarter, or by 0.04 × 10²¹ V/m² where it is small."]}, "run_times": {"this_property": ["r²SCAN single point with electric field gradients, 2 runs (16 atoms, spin-polarised): 42 s (560 k-points) and 99 s (1,248 k-points) on 16 vCPUs (AMD EPYC).", "r²SCAN single point (16 atoms, 560 k-points, spin-polarised): 48 s on 16 vCPUs (AMD EPYC).", "Together these used 50 vCPU-minutes."]}}